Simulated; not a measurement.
{"material": "ZnS with Cd on 50% of the cation sites, stress-free", "series": ["ZnS with 24 X on cation sites, in a cell of 48 formula units, stress-free: the element X changes", "ZnS with n Cd on cation sites, in a cell of 48 formula units, stress-free: the number n changes"], "method": "Plane-wave PAW DFT in our DFT code, with static nuclei, in a neutral periodic cell of 48 formula units, Zn24Cd24S48. Structures were searched with the learned potential PET-MAD, which also proposed the steps, and relaxed on r²SCAN+rVV10's forces at the k-point (¼, ¼, ¼). Values in r²SCAN, PBEsol and LDA are each relaxed again in that functional, on its own lattice, and HSE06's are single points on the r²SCAN+rVV10 structures. Energies, gaps and charges are taken on four k-points that include Γ, after a search for lower electronic states, which also tries spin in the main method, and in the others if the gap is narrow. A gap is between the last filled and the first empty level there, a defect's included. The smooth cutoff is centred at 570 eV, or 510 eV in HSE06. The cell's size and c/a are free, and it keeps its hexagonal shape. The cations are in one fixed quasi-random arrangement. Coordinations are Hoppe's effective ones, with their weighted bond lengths. The dopants' and vacancies' sites aren't searched again in the reversed state, so it can differ in energy. Uniform reversal is a climbing elastic band on which the columns of atoms along c are held in step. The atoms are otherwise free. A barrier is its top over the starting state. That top wasn't tested for a second unstable direction, so a lower way may lie beside it. The polarisation is half the charge that a reversal moves along c, by Berry phases. Those phases, and the images' and the reversed state's energies, are at (¼, ¼, ¼). The steepest slope is the field along c at which the band's own path would run downhill throughout. Nothing is relaxed in a field, so it only estimates the intrinsic coercive field. Real films switch by nuclei and moving walls, at lower fields. The free path holds no atoms, and its barrier depends on the cell's size. It was searched with PET-MAD, on which its way between the saddles rests. The other methods have only the saddle that is highest in the main one.", "known_errors": ["The checks against measurements give mean differences, for r²SCAN+rVV10 unless another method is named. Our marks were set beforehand. A value's is in brackets, and changes between compositions or stresses have to be within 50% of their size, with 80% going the right way.", "The polarisation, against the remanent one of AlScN, AlBN, AlYN, AlGdN, GaScN and ZnMgO films: 7% off on 15 values (mark 10%); the changes are 37% off; 6 of 6 go the right way. This met our marks.", "The steepest slope of a uniform reversal's energy against its polarisation, in stress-free cells, against alloy films' coercive fields: 4.0 times as large on 9 values (mark 50%). This missed our marks. In clamped AlScN it's 6 times. Films switch by nuclei and moving walls.", "That slope's relative changes, against those of coercive fields: the changes are 39% off; 12 of 14 go the right way. This met our marks.", "Barriers have no measured values. Other dopants weren't checked, nor the effects of vacancies.", "VASP's r²SCAN+rVV10 differs by 1% on 6 barriers (of 228 meV per formula unit on average).", "In undoped crystals, on 24 barriers (of 409 meV per formula unit on average), the differences from the RPA are 3% for r²SCAN+rVV10, 4% for r²SCAN, 8% for PBEsol, 4% for LDA and 2% for HSE06.", "The free path is searched twice, the second time harder, and the lower sound one is kept. ", "Our DFT code warns that the Berry phases' mesh is coarse, but 2×2×4 k-points changed 7 polarisations by 0.2% at most.", "Another quasi-random arrangement of the dopants changed 12 uniform barriers by 4% on average, and 19 meV per formula unit at most."], "starting_state": {"r²SCAN+rVV10": {"a_A": 3.963, "c_A": 6.476, "c_over_a": 1.634, "mean_u": 0.3753, "least_and_most_buckling_of_a_column_A": [0.71, 0.92], "volume_per_cation_site_A3": 44.04, "by_element": {"Zn": {"coordination": 4.0, "bond_A": 2.344, "bader_charge_e": 0.98}, "Cd": {"coordination": 4.0, "bond_A": 2.519, "bader_charge_e": 0.93}, "S": {"coordination": 3.9, "bond_A": 2.415, "bader_charge_e": -0.95}}}, "gap_eV": {"r²SCAN+rVV10": 2.03, "HSE06": 2.69}}, "uniform_reversal": {"by the layered hexagonal structure": {"motion": "Each buckled layer flattens, and buckles the other way.", "barrier_meV_per_formula_unit": {"r²SCAN+rVV10": 254.9, "r²SCAN": 261.5, "PBEsol": 257.5, "LDA": 271.1, "HSE06": 265.9}, "polarisation_uC_per_cm2": {"r²SCAN+rVV10": 58.2, "r²SCAN": 57.6, "PBEsol": 58.6, "LDA": 60.2}, "steepest_slope_as_a_field_there_and_back_MV_per_cm": {"r²SCAN+rVV10": [31.2, 31.3], "r²SCAN": [31.0, 31.1], "PBEsol": [34.6, 34.6], "LDA": [37.1, 36.9]}, "reversed_state's_energy_meV_per_formula_unit": {"r²SCAN+rVV10": 0.3, "r²SCAN": 0.3, "PBEsol": 0.2, "LDA": 0.2}, "r²SCAN+rVV10": {"anions'_mean_travel_against_the_cations_A": 1.614, "effective_charge_of_an_anion_over_that_travel_e": -1.98, "images": {"charge_switched_uC_per_cm2": [0.0, 2.0, 4.9, 9.2, 16.6, 28.1, 42.5, 58.2, 73.9, 88.4, 99.9, 107.3, 111.6, 114.4, 116.5], "energy_meV_per_formula_unit": [0.0, 7.9, 31.0, 68.0, 118.5, 180.1, 234.0, 255.2, 233.9, 180.0, 118.5, 68.1, 31.2, 8.1, 0.3], "largest_force_left_eV_per_A": 0.08}}, "top": {"r²SCAN+rVV10": {"a_A": 4.162, "c_A": 5.76, "c_over_a": 1.384, "mean_u": 0.4999, "least_and_most_buckling_of_a_column_A": [0.0, 0.0], "volume_per_cation_site_A3": 43.21, "by_element": {"Zn": {"coordination": 3.4, "bond_A": 2.336, "bader_charge_e": 1.0}, "Cd": {"coordination": 4.3, "bond_A": 2.569, "bader_charge_e": 0.98}, "S": {"coordination": 3.6, "bond_A": 2.433, "bader_charge_e": -0.99}}}, "gap_eV": {"r²SCAN+rVV10": 1.75, "HSE06": 2.42}}}}, "lowest_free_path_found": {"search": "PET-MAD relaxed 10 paths, towards 1 reversed state. The one that was kept, by its r²SCAN+rVV10 top, began as the route by the layered hexagonal structure, taken by single columns. It has 21 high summits in PET-MAD, of which r²SCAN+rVV10 refined 1.", "barrier_meV_per_formula_unit": {"r²SCAN+rVV10": 78.3, "r²SCAN": 71.1, "PBEsol": 70.6, "LDA": 79.6, "HSE06": 65.1}, "r²SCAN+rVV10": {"barrier_eV_per_cell": 3.76, "barrier_over_the_lowest_uniform_one": 0.31, "columns_at_the_top": {"under a fifth of the way": 14, "on their way": 1, "over four fifths of the way": 9}}, "top": {"r²SCAN+rVV10": {"a_A": 3.997, "c_A": 6.517, "c_over_a": 1.63, "mean_u": 0.4732, "least_and_most_buckling_of_a_column_A": [-0.93, 0.92], "volume_per_cation_site_A3": 45.09, "by_element": {"Zn": {"coordination": 3.9, "bond_A": 2.341, "bader_charge_e": 0.98}, "Cd": {"coordination": 4.0, "bond_A": 2.522, "bader_charge_e": 0.94}, "S": {"coordination": 3.8, "bond_A": 2.415, "bader_charge_e": -0.96}}}, "gap_eV": {"r²SCAN+rVV10": 2.04, "HSE06": 2.69}}}, "changes": {"from": "ZnS, stress-free", "the barrier to uniform reversal by the layered hexagonal structure, in meV per formula unit": {"r²SCAN+rVV10": -94.8, "r²SCAN": -87.4, "PBEsol": -83.7, "LDA": -90.5, "HSE06": -69.2, "methods_agree_on_the_sign": "yes"}, "the barrier on the lowest free path found, in meV per formula unit": {"r²SCAN+rVV10": -9.5, "r²SCAN": -9.8, "PBEsol": -10.3, "LDA": -10.5, "HSE06": -8.6, "methods_agree_on_the_sign": "yes"}, "the polarisation that reverses by the layered hexagonal structure, in μC/cm²": {"r²SCAN+rVV10": -6.0, "r²SCAN": -5.9, "PBEsol": -5.8, "LDA": -5.9, "methods_agree_on_the_sign": "yes"}}, "r²SCAN+rVV10_structure_at_the_top_by_the_layered_hexagonal_structure": {"cell_A": [[12.487, 0.0, 0.0], [0.0, 14.419, 0.0], [0.0, 0.0, 11.521]], "fractional_positions": {"Zn": "0.9983 0.0121 0.9575; 0.1578 0.2433 0.9664; 0.9916 0.0044 0.4783; 0.1592 0.2509 0.4739; 0.9897 0.1791 0.7101; 0.1528 0.4140 0.7161; 0.9987 0.6711 0.2047; 0.9893 0.4983 0.4653; 0.9946 0.6574 0.7308; 0.3391 0.1675 0.2222; 0.4968 0.4097 0.2208; 0.5097 0.2490 0.4797; 0.5056 0.9222 0.2324; 0.5104 0.9165 0.7051; 0.8366 0.2511 0.9919; 0.6779 0.0028 0.4733; 0.8325 0.2500 0.4475; 0.6775 0.1680 0.7217; 0.8325 0.4148 0.7138; 0.6687 0.4956 0.9704; 0.8328 0.9111 0.2179; 0.6720 0.4958 0.4697; 0.8360 0.7474 0.4725; 0.6741 0.6650 0.7162", "Cd": "0.0032 0.1609 0.2255; 0.1630 0.4108 0.2212; 0.9926 0.4902 0.9705; 0.1638 0.7596 0.9665; 0.1678 0.9234 0.2222; 0.1550 0.7503 0.4687; 0.1632 0.9200 0.7156; 0.3362 0.0046 0.9649; 0.5036 0.2517 0.9615; 0.3365 0.0108 0.4727; 0.3307 0.1690 0.7175; 0.5056 0.4174 0.7185; 0.3273 0.4938 0.9672; 0.5054 0.7477 0.9687; 0.3338 0.6652 0.2209; 0.3301 0.4894 0.4709; 0.5100 0.7507 0.4683; 0.3334 0.6660 0.7155; 0.6740 0.0007 0.9646; 0.6642 0.1612 0.2184; 0.8277 0.4256 0.2216; 0.8340 0.7499 0.9654; 0.6677 0.6679 0.2217; 0.8354 0.9166 0.7184", "S": "0.9857 0.9926 0.2202; 0.1788 0.2377 0.2341; 0.9935 0.1672 0.4688; 0.1468 0.4128 0.4605; 0.9995 0.0196 0.7156; 0.1509 0.2556 0.7063; 0.9961 0.1711 0.9673; 0.1612 0.3997 0.9766; 0.9978 0.5133 0.2167; 0.1583 0.7479 0.2202; 0.9867 0.6570 0.4746; 0.1557 0.9276 0.4657; 0.9950 0.4953 0.7195; 0.1508 0.7461 0.7148; 0.0025 0.6612 0.9607; 0.1560 0.9313 0.9719; 0.3483 0.0080 0.2226; 0.4919 0.2520 0.2189; 0.3361 0.1861 0.4810; 0.5124 0.4097 0.4773; 0.3460 0.9913 0.7148; 0.5164 0.2423 0.7215; 0.3215 0.1761 0.9587; 0.5086 0.4239 0.9620; 0.3419 0.4926 0.2212; 0.4981 0.7637 0.2204; 0.3337 0.6660 0.4740; 0.5151 0.9257 0.4719; 0.3166 0.4884 0.7166; 0.5173 0.7525 0.7167; 0.3307 0.6663 0.9625; 0.5037 0.9177 0.9655; 0.6725 0.9871 0.2231; 0.8357 0.2536 0.2215; 0.6710 0.1659 0.4628; 0.8327 0.4117 0.4718; 0.6633 0.0087 0.7147; 0.8301 0.2542 0.7181; 0.6798 0.1713 0.9767; 0.8192 0.4077 0.9635; 0.6485 0.4947 0.2305; 0.8434 0.7540 0.2200; 0.6809 0.6591 0.4617; 0.8351 0.9130 0.4760; 0.6796 0.5067 0.7097; 0.8349 0.7407 0.7176; 0.6706 0.6526 0.9760; 0.8488 0.9214 0.9606"}}, "run_times": ["one route's r²SCAN+rVV10 relaxations and elastic bands in our DFT code, with starts and steps from PET-MAD (96 atoms): 1,142 s on 8 vCPUs (AMD EPYC 9755).", "a search for paths with PET-MAD, and its r²SCAN+rVV10 saddles in our DFT code, 2 runs (96 atoms): 2,872 to 6,059 s each on 16 vCPUs (Intel Xeon Platinum 8259CL, Intel Xeon Platinum 8488C).", "r²SCAN+rVV10 single points in our DFT code, with a search for lower electronic states and Bader charges (96 atoms): 1,138 s on 8 vCPUs (AMD EPYC 9755).", "the phases, bands and saddle relaxed again in r²SCAN, in our DFT code, with steps from PET-MAD (96 atoms): 1,386 s on 8 vCPUs (AMD EPYC 9755).", "r²SCAN single points in our DFT code, with a search for lower electronic states (96 atoms): 238 s on 8 vCPUs (AMD EPYC 9755).", "the phases, bands and saddle relaxed again in PBEsol, in our DFT code, with steps from PET-MAD (96 atoms): 865 s on 8 vCPUs (AMD EPYC 9755).", "PBEsol single points in our DFT code, with a search for lower electronic states (96 atoms): 180 s on 8 vCPUs (AMD EPYC 9755).", "the phases, bands and saddle relaxed again in LDA, in our DFT code, with steps from PET-MAD (96 atoms): 1,125 s on 8 vCPUs (AMD EPYC 9755).", "LDA single points in our DFT code, with a search for lower electronic states (96 atoms): 200 s on 8 vCPUs (AMD EPYC 9755).", "HSE06 single points in our DFT code, with a search for lower electronic states (96 atoms): 92 s on one H100.", "r²SCAN+rVV10 single points in our DFT code, with a search for lower electronic states and Berry phases (96 atoms): 438 s on 8 vCPUs (AMD EPYC 9755).", "r²SCAN single points in our DFT code, with a search for lower electronic states and Berry phases (96 atoms): 500 s on 8 vCPUs (AMD EPYC 9755).", "PBEsol single points in our DFT code, with a search for lower electronic states and Berry phases (96 atoms): 379 s on 8 vCPUs (AMD EPYC 9755).", "LDA single points in our DFT code, with a search for lower electronic states and Berry phases (96 atoms): 394 s on 8 vCPUs (AMD EPYC 9755)."]}